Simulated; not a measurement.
{"formula": "Pt2ZrIn", "space_group": "Fm-3m", "property": "thermal expansion", "method": {"name": "harmonic phonons by finite displacements in r²SCAN", "program": "Our DFT code for the forces and phonopy 4.13 for the interpolation, with our own scripts for the force constants and sums", "known_error": "In our tests of r²SCAN, 11 of 136 crystals with a measured structure had an imaginary mode, and in 7 crystals whose lowest mode was at 20i to 73i cm⁻¹, VASP's lay within 9 cm⁻¹ of it."}, "notes": ["The electrons are smeared by 0.15 eV, which weakens any anomaly that comes from the Fermi surface.", "In a metal an imaginary mode can depend on the functional: in our test on a compound without moments, one of about 70i cm⁻¹ in r²SCAN was a real 75 in PBEsol.", "The k-points can move a metal's low modes far: in our tests a denser mesh raised one by half in one metal, and made a large imaginary one real in another.", "Wavevectors q are in the reciprocal axes of the conventional cell.", "The values leave out spin–orbit coupling."], "caution": "Some of these results are doubtful; see the notes after them.", "structure": {"cell": {"a": 6.614}, "sites": [["Pt", "8c", 0.25, 0.25, 0.25], ["Zr", "4a", 0, 0, 0], ["In", "4b", 0.5, 0.5, 0.5]], "relaxed_in": "r²SCAN", "starting_structure": "a calculated one from the Materials Project"}, "values": {"mean_linear_expansion_at_300_K_1e-6_per_K": null}, "ground_state": {"method": "r²SCAN", "program": "our DFT code", "energy_above_hull_meV_per_atom": 58, "magnetic_order": "none"}, "notes_on_the_results": {"notes": ["No expansion was calculated, since the quasi-harmonic approximation needs every phonon to be real.", "The imaginary modes weren't calculated again with more k-points, although too few can make one where the bands are steep.", "There are imaginary modes at 2 of the 6 wavevectors that were calculated. The lowest calculated mode is 38i cm⁻¹ at q = (1/2, 1/2, 0). It has 77% of its kinetic energy on Pt and 14% on In, and moves the atoms mostly across the wavevector. Pt moves furthest. So the crystal, as calculated, would distort at 0 K, unless zero-point motion prevents it. Heat can make such a structure stable, which harmonic phonons can't show."]}, "run_times": {"this_property": ["Our DFT code, r²SCAN single point (4 atoms, 12×12×12 k-mesh): 12 s on 4 vCPUs (Intel Xeon).", "Our DFT code, r²SCAN single point, 11 runs: from 18 s (4 atoms, 12×12×12 k-mesh) to 2.4 min (16 atoms, 432 k-points) on 16 vCPUs, summing to 12 min.", "phonopy, phonon spectrum and thermal properties from given force constants (4 atoms): 2 s on 4 vCPUs (AMD EPYC).", "phonopy, phonon density of states from given force constants (4 atoms): 2 s on 4 vCPUs (AMD EPYC).", "Together these used 3.3 vCPU-hours."]}}